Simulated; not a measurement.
{"formula": "K4BeF6", "space_group": "Cc", "property": "relaxed structure and formation energy", "method": {"name": "r²SCAN", "program": "dft", "known_error": "On oxides and halides in our tests, it missed measured formation enthalpies by 0.07 eV per atom and volumes by 1% on average. Its competing phases and elements may have used any of our builds. Put on one zero, their energies agreed within 0.13 meV per atom in nine of ten, but about one magnetic run in fifty ended in another state."}, "notes": ["The hull is built from a list of measured and predicted phases of these elements, in the same method. Most of those were relaxed by a learned potential and then loosely by DFT, which in a few left the potential's cell as it was.", "A label such as K1 counts that element's sites, in the structure's order.", "The formation energy is relative to bcc K, hcp Be and F₂ molecules.", "Our list of phases has no other structure of this formula, so none was compared.", "The gap of a halide in r²SCAN is typically 25 to 35% too narrow, by our tests."], "caution": "Some of these results are doubtful; see the notes after them.", "values": {"formation_energy_eV_per_atom": -3.126, "energy_above_hull_meV_per_atom": 56, "cohesive_energy_eV_per_atom": 4.26, "band_gap_eV": 6.67, "gap_is_direct": false, "least_direct_gap_eV": 6.69, "density_g_per_cm3": 2.57, "volume_Å3_per_atom": 16.41, "magnetic_order": "none", "dimensions_of_bonding": 3, "is_polar": true, "nearest_neighbours_Å": {"Be–F": 1.55, "K–F": 2.51}, "neighbours": {"K1": "7 F at 2.51 to 2.92 Å", "K2": "8 F at 2.68 to 3.42 Å and 1 K at 3.26 Å", "K3": "7 F at 2.53 to 2.84 Å", "K4": "9 F at 2.56 to 3.19 Å", "Be": "4 F (3 at 1.55 and 1 at 1.56 Å) [BeF₄ tetrahedron]", "F1": "6 K (5 at 2.53 to 2.71 and 1 at 3.42 Å)", "F2, F4, F5 and F6": "1 Be at 1.55 to 1.56 Å and 5 K at 2.59 to 3.19 Å", "F3": "5 K at 2.51 to 2.72 Å"}, "shortest_distances_of_other_pairs_Å": {"K–Be": 2.99}, "lowest_mixture_of_other_formulas": [{"formula": "K3BeF5", "space_group": "I4/mcm", "share_of_atoms": 0.818, "formation_energy_eV_per_atom": -3.238, "structure_is_from": "the Materials Project"}, {"formula": "KF", "space_group": "Fm-3m", "share_of_atoms": 0.182, "formation_energy_eV_per_atom": -2.929, "structure_is_from": "the Materials Project"}], "energy_above_that_mixture_meV_per_atom": 56}, "structure": {"cell": {"a": 13.27, "b": 5.897, "c": 9.574, "beta": 105.4}, "sites": [["K", "4a", 0, 0.0878, 0], ["K", "4a", 0.0349, 0.4112, 0.3245], ["K", "4a", 0.1955, 0.2185, 0.7486], ["K", "4a", 0.3077, 0.2866, 0.1387], ["Be", "4a", 0.2922, 0.1982, 0.4767], ["F", "4a", 0.0047, 0.1512, 0.7351], ["F", "4a", 0.1854, 0.0869, 0.4737], ["F", "4a", 0.1159, 0.4201, 0.0959], ["F", "4a", 0.28, 0.4347, 0.4023], ["F", "4a", 0.3567, 0.2297, 0.6356], ["F", "4a", 0.3528, 0.0415, 0.3974]], "relaxed_in": "r²SCAN", "before_relaxation": {"source": "a calculated one from the Alexandria database", "space_group": "Cc", "cell": {"a": 12.619, "b": 6.423, "c": 12.626, "beta": 115.36}, "sites": [["K", "4a", 0, 0.1422, 0], ["K", "4a", 0.0514, 0.3548, 0.3078], ["K", "4a", 0.2217, 0.1462, 0.8248], ["K", "4a", 0.3261, 0.2875, 0.1561], ["Be", "4a", 0.2766, 0.232, 0.5572], ["F", "4a", 0.0267, 0.2587, 0.8219], ["F", "4a", 0.1464, 0.1622, 0.5094], ["F", "4a", 0.1599, 0.1879, 0.2056], ["F", "4a", 0.286, 0.4358, 0.4894], ["F", "4a", 0.3289, 0.2838, 0.6929], ["F", "4a", 0.353, 0.0543, 0.5371]]}}, "notes_on_the_results": {"notes": ["DFT reaches this structure both by itself and after a learned potential has taken the relaxation's first steps. No distortion of lower symmetry was looked for, except any that an order of spins or orbitals brings, so the crystal may be unstable against one.", "The crystal's relaxation moved far from the starting structure.", "No moments survive from a start with parallel spins.", "The band gap is indirect, from the zone-boundary point k = (1, 0, 0) to Γ. The least direct gap lies at Γ. Here k is in the reciprocal axes of the conventional cell."]}, "run_times": {"relaxation_and_ground_state": ["The learned potential PET-MAD, first guess at the structure, which DFT may not use (22 atoms): 14 s on 4 vCPUs (AMD EPYC).", "r²SCAN single point, 2 runs (22 atoms, spin-polarised): 48 s (30 k-points) and 52 s (24 k-points) on 4 vCPUs (Intel Xeon).", "r²SCAN single point (22 atoms, 120 k-points): 17 s on 16 vCPUs (Intel Xeon).", "r²SCAN relaxation, 3 runs (22 atoms): from 7 s (24 k-points, 2 steps) to 47 s (15 k-points, 13 steps) on 16 vCPUs (Intel Xeon), summing to 74 s.", "r²SCAN single point with band energies (22 atoms, 30 k-points, bands at 74 k-points): 39 s on 16 vCPUs (Intel Xeon).", "r²SCAN single point with band energies (22 atoms, 30 k-points, bands at 11 k-points): 35 s on 4 vCPUs (Intel Xeon).", "Together these used 45 vCPU-minutes."]}}